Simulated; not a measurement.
{"formula": "SrNb2O4", "space_group": "Pbcm", "property": "band gap under pressure", "method": {"name": "r²SCAN, from cells of slightly less and more volume with the shape and atoms relaxed, at 0 K", "program": "dft", "known_error": "In our tests of r²SCAN on nine mostly stiff crystals without moments, the gap's dE/d ln V was on average 1.0 eV from the measured one and its dE/dP 7 meV per GPa, though a soft crystal's error per GPa can be many times that."}, "notes": ["The remaining notes are on the crystal's structure and ground state.", "The gap in r²SCAN is typically 20 to 30% too narrow, by our tests."], "structure": {"cell": {"a": 5.092, "b": 12.537, "c": 5.879}, "sites": [["Sr", "4d", 0.1987, 0.0036, 0.25], ["Nb", "4c", 0.3454, 0.25, 0], ["Nb", "4d", 0.1572, 0.7472, 0.25], ["O", "4d", 0.4876, 0.6461, 0.25], ["O", "4d", 0.4886, 0.8507, 0.25], ["O", "8e", 0.0093, 0.1445, 0.5044]], "relaxed_in": "r²SCAN", "starting_structure": "a calculated one from the Materials Project"}, "values": {"gap_slope_with_pressure_meV_per_GPa": 22.8, "gap_slope_with_log_volume_eV": -3.62, "least_direct_gap_slope_with_log_volume_eV": -3.9, "hydrostatic_bulk_modulus_GPa": 159}, "ground_state": {"method": "r²SCAN", "program": "dft", "energy_above_hull_meV_per_atom": 0, "band_gap_eV": 1.34, "magnetic_order": "none"}, "notes_on_the_results": {"notes": ["With 2% less and more volume (steps of 0.02 in ln V), and the shape and atoms relaxed, the pressure changes by +3.32 and −3.03 GPa, which is a bulk modulus of 159 GPa. Each 1% of volume changes a by 0.28%, b by 0.41% and c by 0.30%.", "The r²SCAN gap changes by +69 meV when squeezed and by −76 meV when stretched, so dE/d ln V is −3.62 eV and dE/dP is 22.8 meV per GPa.", "The least direct gap changes by +75 meV when squeezed and by −81 meV when stretched, so its dE/d ln V is −3.90 eV and its dE/dP is 24.5 meV per GPa."]}, "run_times": {"this_property": ["r²SCAN relaxation in a fixed cell, 6 runs (28 atoms, 120 k-points): from 13 s (1 step) to 41 s (4 steps) on 16 vCPUs (AMD EPYC), summing to 2.6 min.", "r²SCAN single point with band energies, 3 runs (28 atoms, 24 k-points): from 10 s to 15 s (both of those: bands at 27 k-points) on 16 vCPUs (AMD EPYC), summing to 40 s.", "Together these used 52 vCPU-minutes."]}}